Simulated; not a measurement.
{"formula": "C14H12BBrN2O2", "space_group": "C2/m", "property": "relaxed structure and formation energy", "method": {"name": "r²SCAN+rVV10", "program": "dft", "known_error": "On molecular and organic crystals with hydrogen in our tests, none with a Hubbard U, it put 14 formation energies 0.1 eV per atom below their measured enthalpies, and made volumes 5% too small, on average. Its competing phases and elements may have used any of our builds. Put on one zero, their energies agreed within 0.13 meV per atom in nine of ten, but about one magnetic run in fifty ended in another state."}, "notes": ["The hull is built from a list of measured and predicted phases of these elements, in the same method. Most of those were relaxed by a learned potential and then loosely by DFT, which in a few left the potential's cell as it was.", "The formation energy leaves out zero-point energy, which matters with so much hydrogen.", "The cohesive energy is relative to free atoms, and not to free molecules.", "An organic compound can lie far above the hull and still keep, since its bonds change only over high barriers.", "The groups are judged by their atoms' distances, and leave out bonds to metals.", "A label such as C1 counts that element's sites, in the structure's order.", "Our list of phases has no other structure of this formula, so none was compared.", "In a crystal of molecules, the gap in r²SCAN+rVV10 was typically 35 to 45% narrower than by G₀W₀ in our tests."], "caution": "Some of these results are doubtful; see the notes after them.", "values": {"formation_energy_eV_per_atom": -0.211, "energy_above_hull_meV_per_atom": 248, "cohesive_energy_eV_per_atom": 5.18, "band_gap_eV": 2.87, "gap_is_direct": true, "least_direct_gap_eV": 2.87, "density_g_per_cm3": 1.67, "volume_Å3_per_atom": 10.26, "magnetic_order": "none", "covalent_groups_of_non_metals_per_formula_unit": {"C8H6N2": 1, "C6H6BBrO2": 1}, "dimensions_of_bonding": 0, "is_polar": false, "nearest_neighbours_Å": {"H–O": 0.99, "C–H": 1.08, "C–N": 1.32, "B–O": 1.36, "C–C": 1.37, "C–Br": 1.91}, "neighbours": {"C1": "3 C (2 at 1.41 and 1 at 1.42 Å)", "C2": "2 N at 1.36 Å and 1 C at 1.42 Å", "C3": "2 C at 1.40 Å (118° apart) and 1 B at 1.57 Å", "C4": "2 C at 1.39 Å (122° apart) and 1 Br at 1.91 Å", "C5, C6, C8 and C9": "1 H at 1.08 Å and 2 C at 1.37 to 1.41 Å (C–C–C 118 to 122°)", "C7": "1 H at 1.09 Å, 1 N at 1.32 Å and 1 C at 1.41 Å (N–C–C 124°)", "H1, H2, H3, H4 and H6": "1 C at 1.08 to 1.09 Å", "H5": "1 O at 0.99 Å, facing 1 N at 1.76 Å (O–H···N 176°)", "B": "2 O at 1.36 Å (124° apart) and 1 C at 1.57 Å", "O": "1 H at 0.99 Å and 1 B at 1.36 Å", "N": "2 C at 1.32 and 1.36 Å (118° apart)", "Br": "1 C at 1.91 Å"}, "lowest_mixture_of_other_formulas": [{"formula": "C", "share_of_atoms": 0.406}, {"formula": "NH4Br", "space_group": "P-43m", "share_of_atoms": 0.188, "formation_energy_eV_per_atom": -0.6, "structure_is_from": "the Materials Project"}, {"formula": "CH4", "space_group": "I-43m", "share_of_atoms": 0.156, "formation_energy_eV_per_atom": -0.258, "structure_is_from": "the Materials Project"}, {"formula": "NH4B3O5", "space_group": "C2/c", "share_of_atoms": 0.135, "formation_energy_eV_per_atom": -1.793, "structure_is_from": "the Materials Project"}, {"formula": "NH3·H2O", "space_group": "Pbca", "share_of_atoms": 0.073, "formation_energy_eV_per_atom": -0.675}, {"formula": "NH3", "space_group": "P2_13", "share_of_atoms": 0.042, "formation_energy_eV_per_atom": -0.365, "structure_is_from": "the Materials Project"}], "energy_above_that_mixture_meV_per_atom": 248}, "structure": {"cell": {"a": 11.872, "b": 11.597, "c": 9.624, "beta": 97.75}, "sites": [["C", "4i", 0.0744, 0, 0.2242], ["C", "4i", 0.1228, 0, 0.0968], ["C", "4i", 0.2908, 0, 0.5711], ["C", "4i", 0.3742, 0, 0.3142], ["C", "8j", 0.0514, 0.1075, 0.2828], ["C", "8j", 0.0768, 0.2066, 0.2163], ["C", "8j", 0.1243, 0.1977, 0.0905], ["C", "8j", 0.1463, 0.3952, 0.6243], ["C", "8j", 0.1878, 0.3969, 0.4959], ["H", "8j", 0.0133, 0.1099, 0.3791], ["H", "8j", 0.0616, 0.2912, 0.2571], ["H", "8j", 0.1332, 0.3143, 0.6763], ["H", "8j", 0.1438, 0.2756, 0.0357], ["H", "8j", 0.195, 0.0986, 0.8665], ["H", "8j", 0.2045, 0.316, 0.4461], ["B", "4i", 0.2434, 0, 0.716], ["O", "8j", 0.2231, 0.104, 0.7739], ["N", "8j", 0.1464, 0.099, 0.0319], ["Br", "4i", 0.4313, 0, 0.1383]], "relaxed_in": "r²SCAN+rVV10", "before_relaxation": {"source": "a measured one from the Crystallography Open Database", "space_group": "C2/m", "cell": {"a": 12.648, "b": 11.838, "c": 9.604, "beta": 97.38}, "sites": [["C", "4i", 0.0768, 0, 0.222], ["C", "4i", 0.1224, 0, 0.0966], ["C", "4i", 0.29, 0, 0.5665], ["C", "4i", 0.3719, 0, 0.3118], ["C", "8j", 0.0548, 0.1062, 0.2796], ["C", "8j", 0.0794, 0.2016, 0.215], ["C", "8j", 0.1244, 0.1931, 0.0898], ["C", "8j", 0.1488, 0.399, 0.6268], ["C", "8j", 0.1887, 0.4002, 0.5002], ["H", "8j", 0.0234, 0.1099, 0.3619], ["H", "8j", 0.0666, 0.2719, 0.2527], ["H", "8j", 0.1361, 0.331, 0.6701], ["H", "8j", 0.14, 0.2597, 0.0454], ["H", "8j", 0.197, 0.1, 0.829], ["H", "8j", 0.2018, 0.3318, 0.458], ["B", "4i", 0.2433, 0, 0.7115], ["O", "8j", 0.2235, 0.1002, 0.7676], ["N", "8j", 0.1462, 0.0972, 0.0308], ["Br", "4i", 0.4279, 0, 0.1375]]}}, "measured": ["Measured at an unlisted temperature: a = 12.648 Å, b = 11.838 Å, c = 9.604 Å and β = 97.38° (Georgiou et al., Journal of the American Chemical Society, 2017; COD 4125821). The relaxed volume is 7.9% smaller. In the measured cell, the relaxed fractional coordinates put every atom but H within 0.08 Å of its measured place, and every H within 0.37 Å. A measured place of H is often rough, above all where it was found with X-rays, which hardly see H and put it too near the atom that it is bonded to."], "notes_on_the_results": {"notes": ["DFT reaches this structure both by itself and after a learned potential has taken the relaxation's first steps. No distortion of lower symmetry was looked for, except any that an order of spins or orbitals brings, so the crystal may be unstable against one.", "Its volume ends 8% smaller and its cell's a ends 6% shorter than in the measured structure from which it began. The calculation leaves out thermal and zero-point expansion.", "The strongest bonds, judged by their lengths, form separate C₈H₆N₂ and C₆H₆BO₂Br groups, and the shortest contact between those is H–N at 1.76 Å. Between atoms other than H it is O–N at 2.76 Å.", "The formation energy is relative to graphite, H₂ molecules, α-rhombohedral B, O₂ molecules, N₂ molecules and solid Br₂.", "No moments survive from a start with parallel spins.", "The band gap is direct, at a point near k = (0, 0.6, 0.5). The valence bands are as high at the zone-boundary point k = (1, 0, −0.5), to within 0.01 eV. The conduction bands are as low at the zone-boundary point k = (0.5, 0.5, −0.5), to within 0.01 eV. Here k is in the reciprocal axes of the conventional cell."]}, "run_times": {"relaxation_and_ground_state": ["The learned potential PET-MAD, first guess at the structure, which DFT may not use (64 atoms): 17 s on 4 vCPUs (Intel Xeon).", "r²SCAN+rVV10 single point, 2 runs (64 atoms, 18 k-points, spin-polarised): 19 to 25 s each on 16 vCPUs (Intel Xeon).", "r²SCAN+rVV10 relaxation, 5 runs (64 atoms): from 14 s (18 k-points, 2 steps) to 40 s (18 k-points, 14 steps) on 16 vCPUs (Intel Xeon), summing to 2.2 min.", "r²SCAN+rVV10 single point with band energies, 2 runs (64 atoms, 18 k-points): 24 s (bands at 61 k-points) and 30 s (bands at 37 k-points) on 16 vCPUs (Intel Xeon).", "Together these used 63 vCPU-minutes."]}}